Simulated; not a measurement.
{"formula": "LaRu4As12", "space_group": "Im-3", "property": "relaxed structure and formation energy", "method": {"name": "r²SCAN", "program": "dft", "known_error": "On compounds other than oxides and halides in our tests, it missed measured formation enthalpies by 0.06 eV per atom and volumes by 1.6% on average. Its competing phases and elements may have used any of our builds. Put on one zero, their energies agreed within 0.13 meV per atom in nine of ten, but about one magnetic run in fifty ended in another state."}, "notes": ["A learned potential took the relaxation's first steps, and DFT finished it. No distortion of lower symmetry was looked for, except any that an order of spins or orbitals brings, so the crystal may be unstable against one.", "The hull is built from a list of measured and predicted phases of these elements, in the same method. Most of those were relaxed by a learned potential and then loosely by DFT, which in a few left the potential's cell as it was.", "In our tests the cohesive energies of 22 transition metals missed by 0.4 eV per atom on average, and a compound carries its elements' errors in proportion.", "The states at the Fermi level are averaged over about 0.1 eV.", "The formation energy is relative to double hcp La, hcp Ru and black As (not its usual form).", "Our list of phases has no other structure of this formula, so none was compared."], "values": {"formation_energy_eV_per_atom": -0.557, "energy_above_hull_meV_per_atom": 0, "cohesive_energy_eV_per_atom": 4.3, "band_gap_eV": 0.0, "states_at_fermi_level_per_eV_per_atom": 0.4, "unenhanced_sommerfeld_coefficient_mJ_per_K2_per_mol_of_atoms": 0.94, "density_g_per_cm3": 7.68, "volume_Å3_per_atom": 18.35, "magnetic_order": "none", "dimensions_of_bonding": 3, "is_polar": false, "nearest_neighbours_Å": {"Ru–As": 2.46, "La–As": 3.26}, "neighbours": {"La": "12 As at 3.26 Å [distorted LaAs₁₂ icosahedron]", "Ru": "6 As at 2.46 Å [RuAs₆ octahedron, angles 83 to 97°]", "As": "2 Ru at 2.46 Å, 2 As at 2.56 Å and 1 La at 3.26 Å"}, "shortest_distances_of_other_pairs_Å": {"La–Ru": 3.7}, "lowest_mixture_of_other_formulas": [{"formula": "RuAs2", "space_group": "Pnnm", "share_of_atoms": 0.706, "formation_energy_eV_per_atom": -0.451, "structure_is_from": "the Materials Project"}, {"formula": "LaAs2", "space_group": "P2_1/c", "share_of_atoms": 0.176, "formation_energy_eV_per_atom": -1.237, "structure_is_from": "the Materials Project"}, {"formula": "As", "share_of_atoms": 0.118}], "energy_above_that_mixture_meV_per_atom": -20}, "measured": ["Measured: band gap 0 eV (filled skutterudite, a metal, no gap)."], "structure": {"cell": {"a": 8.545}, "sites": [["La", "2a", 0, 0, 0], ["Ru", "8c", 0.25, 0.25, 0.25], ["As", "24g", 0, 0.15, 0.3502]], "relaxed_in": "r²SCAN", "before_relaxation": {"source": "a calculated one from the Open Quantum Materials Database", "space_group": "Im-3", "cell": {"a": 8.595}, "sites": [["La", "2a", 0, 0, 0], ["Ru", "8c", 0.25, 0.25, 0.25], ["As", "24g", 0, 0.1509, 0.3498]]}}, "notes_on_the_results": {"notes": ["Through its 12 As, La shares faces with 8 Ru. Through its 6 As, Ru shares faces with 2 La, and corners with 6 Ru (Ru–As–Ru 121°).", "The relaxed crystal is itself among the listed phases, one built by analogy with a form of PrRu₄As₁₂.", "No moments survive from a start with parallel spins."]}, "run_times": {"relaxation_and_ground_state": ["r²SCAN single point, 4 runs (17 atoms): from 8 s (5×5×5 k-mesh, light settings) to 24 s (5×5×5 k-mesh, spin-polarised, light settings) on 4 vCPUs, summing to 62 s.", "r²SCAN relaxation (17 atoms, 5×5×5 k-mesh, 5 steps): 8 s on 16 vCPUs (AMD EPYC).", "r²SCAN single point with band energies (17 atoms, 6×6×6 k-mesh, bands at 59 k-points): 13 s on 16 vCPUs (AMD EPYC).", "Together these used 9.7 vCPU-minutes."]}}